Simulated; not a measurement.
{"step": "Si–F + H₂O → Si–OH + HF", "site": "a dangling bond on Si, backed by three O", "place": "3.6 Å into the amorphous SiO₂ from interface 2, strained Si₀.₇₅Ge₀.₂₅(001) under SiO₂", "stack": "SiO₂ on strained Si₀.₇₅Ge₀.₂₅(001)", "series": ["water at one passivated site (at H113, a dangling bond on Si, backed by three O) in a stack of SiO₂ on strained Si₀.₇₅Ge₀.₂₅(001), by the passivant", "the step X–F + H₂O → X–OH + HF (X is the site's own atom), at the dangling bonds in a stack of SiO₂ on strained Si₀.₇₅Ge₀.₂₅(001)", "X–F + H₂O → X–OH + HF (X is the site's own atom), at the dangling bond that H113 leaves in a stack of SiO₂ on Si(001) (model 3), and in stacks of the same bonding, by the channel's share of Ge"], "model": "The clean cell has 208 atoms and is 10.9 × 10.9 Å in the plane. It repeats 18 Å of Si₀.₇₅Ge₀.₂₅ and 12 Å of amorphous SiO₂, with no vacuum. In the plane the Si₀.₇₅Ge₀.₂₅ has r²SCAN's lattice constant of Si (a = 5.444 Å). The alloy is ordered, but its atoms that bond to the film's anions are all Si, and so are those that bear H. Its band edges are those of a 16-atom cell of another order, which in r²SCAN lay within 0.06 eV (about 10% of the gap) of the mean of six random 64-atom ones. The film is one small, fully bonded network of about 2.2 g/cm³, which stands in for the glass. The channel's atoms with one, two and three bonds to O number 2, 5 and 2 at interface 1, and 2, 5 and 0 at interface 2. The cell has the bonds of a model of SiO₂ on Si(001). That is one of 48 networks that were annealed by switching bonds under a model of springs, with six H atoms on chosen sorts of site. The learned potential PET-MAD relaxed the lowest, and r²SCAN chose among eight for a low energy, a clean gap, a small field in the channel and a usual density. The cell was aged until 47 anneals and pushes with PET-MAD proposed nothing that r²SCAN put 0.01 eV lower. r²SCAN then relaxed its atoms and its period. A real interface has many local structures, and this is only one. The disorder of so small a cell leaves a built-in field of about 0.5 V/nm in the film, in HSE06, which shifts its levels with depth. The alloy's order has two planes of pure Si and two of half Ge in turn, which a trend with depth will follow. The three planes beside interface 2 have no Ge.", "method": "Plane-wave PAW DFT in our DFT code, with waves that fade out about a cutoff of 510 eV and end at 561, the one k-point (¼, ¼, ¼) and 0.01 eV of Gaussian smearing. A model of springs sketched routes for this step, with its possible partners and the sides from which they meet. A learned potential followed those, and proposed 4 routes. The meta-GGA r²SCAN took a single point at each one's top, and relaxed the ends of each, with all atoms free in a fixed lattice. It ran a climbing-image nudged elastic band of five inner images on 3 of them, and the one with about the lowest top is given, with a preference for the named bonds and for low ends. The screened hybrid HSE06 then relaxed that route's ends and band again. The values in the double range-separated hybrid HISS are single points on HSE06's structures. The values in r²SCAN+rVV10 and the GGA RPBE are single points on r²SCAN's structures. The periodic images of each stage's fitted dipole are removed by this study's own model of layered dielectrics. Every functional's start, top and end were solved with a search for lower electronic states. This is one step at one site of one model, and another mechanism can be lower. The energies have no vibrations, tunnelling or temperature.", "known_errors": "Against 10 measured activation energies of H₂'s reaction with dangling bonds and of the H's loss, with zero-point terms, HSE06 was 0.35 eV off on average (16% of their size). That missed our marks, but beat predicting no change between like cases. The others' mean misses were: HISS 0.36 eV (17%), r²SCAN 0.39 eV (18%). At the Si and Ge of a channel, its barriers counted from H₂ in the gas were on average 0.33 eV too low (21%), and its energies to free an H atom 0.48 eV too high (18%). Some of the measured barriers count from H₂ dissolved in the oxide, which could move that first error by 0.1 eV (6%) either way. Those are all in Si, SiGe, SiC or SiO₂, and no other material's, passivant's or step's energy was checked. In 162 cases drawn at random, a wider search from another seed found a top over 0.1 eV lower in r²SCAN for 11, by up to 1.05 eV (65% of its barrier). In 124 cases, VASP's r²SCAN barrier on the same structures differed by 0.01 eV on average (0.9%). A site alone was relaxed once from the clean stack's structure, with no search for lower forms. ", "notes": ["In r²SCAN another route's end, with the products placed otherwise, lies 0.22 eV under this one's, so the barrier from there is that much higher."], "conventions": "The reaction energy is the end's less the start's. Each is this route's own local minimum, with the reactants or the products side by side, and their lowest form can lie well under it. Atoms keep their numbers in the clean stack, but for added ones and the site's own H, which follow those, and z runs across the layers. Each near atom is given in one periodic image, so a bond may cross the cell's edge. An IAO charge is an atom's charge in our DFT code's intrinsic atomic orbitals.", "bonds_in_HSE06": {"broken": ["Si112–F209", "O210–H212"], "formed": ["Si112–O210", "F209–H212"]}, "barrier_eV": {"HSE06": 1.3, "HISS": 1.4, "r²SCAN": 1.28, "r²SCAN+rVV10": 1.26, "RPBE": 1.24}, "reverse_barrier_eV": {"HSE06": 0.63, "HISS": 0.71, "r²SCAN": 0.65, "r²SCAN+rVV10": 0.66, "RPBE": 0.5}, "reaction_energy_eV": {"HSE06": 0.67, "HISS": 0.69, "r²SCAN": 0.63, "r²SCAN+rVV10": 0.6, "RPBE": 0.75}, "eV over the neutral passivated site alone and H₂O in the gas": {"start": {"HSE06": -0.05, "HISS": -0.11, "r²SCAN": -0.26, "r²SCAN+rVV10": -0.44, "RPBE": 0.34}, "top": {"HSE06": 1.26, "HISS": 1.29, "r²SCAN": 1.03, "r²SCAN+rVV10": 0.82, "RPBE": 1.59}, "end": {"HSE06": 0.63, "HISS": 0.58, "r²SCAN": 0.38, "r²SCAN+rVV10": 0.16, "RPBE": 1.09}}, "agreement_of_the_functionals": {"spread_of_the_barrier": "0.16 eV, or 12% of HSE06's barrier", "all_give_the_reaction_energy_one_sign": true}, "paths": {"HSE06": {"distance_along_it_angstrom": [0.0, 1.31, 2.92, 4.3, 5.54, 6.53, 7.51], "uncorrected_energy_eV": [0.0, 0.13, 0.58, 0.71, 1.3, 0.74, 0.68], "lengths_angstrom": {"Si112–F209": [1.58, 1.58, 1.61, 1.64, 1.96, 2.62, 2.84], "Si112–O210": [3.43, 2.89, 2.11, 1.92, 1.75, 1.65, 1.65], "F209–H212": [3.32, 2.71, 2.25, 2.14, 1.2, 0.94, 0.94], "O210–H212": [0.97, 0.96, 0.96, 0.96, 1.15, 1.72, 1.69]}}, "r²SCAN": {"distance_along_it_angstrom": [0.0, 1.06, 2.3, 3.65, 4.99, 6.12, 7.61], "uncorrected_energy_eV": [0.0, 0.06, 0.33, 0.65, 0.71, 1.28, 0.64], "lengths_angstrom": {"Si112–F209": [1.58, 1.58, 1.59, 1.63, 1.66, 1.98, 2.85], "Si112–O210": [3.43, 2.98, 2.57, 1.98, 1.91, 1.76, 1.65], "F209–H212": [3.32, 2.97, 2.33, 2.27, 2.12, 1.22, 0.95], "O210–H212": [0.97, 0.96, 0.96, 0.96, 0.97, 1.15, 1.7]}}}, "hydrogen's_vibrations_in_r²SCAN": {"moving_atoms_with_all_others_held": ["H212"], "harmonic_modes_per_cm": {"start": [555, 1198, 3597], "top": ["421i", 1107, 1941], "end": [677, 784, 3372]}, "zero_point_energy_to_add_eV": {"barrier": {"H": -0.143, "D": -0.101}, "reverse_barrier": {"H": -0.111, "D": -0.078}, "reaction_energy": {"H": -0.032, "D": -0.023}}}, "rates": {"about": "Estimates as (kT/h) exp(−barrier/kT), with any zero-point term above, and with no entropy or tunnelling. They are for atoms that already lie as at that end, so the supply of a reactant isn't in them. A barrier under 0.15 eV has none, nor has a path with no top between its ends, or an end that is held or that lies over a dip. The isotope ratio is from the harmonic partition functions of the modes above. An error of 0.1 eV is a factor of 18 at 125 °C, and of 6 at 400 °C.", "forward at 125 °C": {"log10_per_second": {"HSE06": -1.7, "HISS": -3.0, "r²SCAN": -1.5, "r²SCAN+rVV10": -1.2, "RPBE": -1.0}, "spread_in_decades": 2.0, "rate_over_that_with_D_for_every_moving_H": 3.8}, "forward at 400 °C": {"log10_per_second": {"HSE06": 4.5, "HISS": 3.7, "r²SCAN": 4.6, "r²SCAN+rVV10": 4.8, "RPBE": 4.9}, "spread_in_decades": 1.2, "rate_over_that_with_D_for_every_moving_H": 2.4}, "reverse at 125 °C": {"log10_per_second": {"HSE06": 6.3, "HISS": 5.3, "r²SCAN": 6.1, "r²SCAN+rVV10": 6.0, "RPBE": 8.0}, "spread_in_decades": 2.7, "rate_over_that_with_D_for_every_moving_H": 3.0}, "reverse at 400 °C": {"log10_per_second": {"HSE06": 9.3, "HISS": 8.7, "r²SCAN": 9.1, "r²SCAN+rVV10": 9.0, "RPBE": 10.2}, "spread_in_decades": 1.5, "rate_over_that_with_D_for_every_moving_H": 2.1}}, "electrons_in_HSE06": {"gap of Si₀.₇₅Ge₀.₂₅, eV": 0.91, "start": {"iao_charges": {"F209": -0.54, "O210": -0.81, "H211": 0.39, "H212": 0.39, "Si112": 1.92}, "localised orbitals over the valence edge of Si₀.₇₅Ge₀.₂₅": [{"eV": -3.01, "spin": "both", "filling": 1.0, "largest_shares": {"O210": 0.69}}]}, "top": {"iao_charges": {"F209": -0.55, "O210": -0.74, "H211": 0.45, "H212": 0.44, "Si112": 1.84}}, "end": {"iao_charges": {"F209": -0.5, "O210": -0.84, "H211": 0.43, "H212": 0.46, "Si112": 1.84}}}, "ends_in_HSE06": {"start": [{"atom": "F209", "bonds_angstrom": {"Si112": 1.575}}, {"atom": "O210", "bonds_angstrom": {"H211": 0.957, "H212": 0.966}, "bond_angles_degrees": [103.6]}, {"atom": "H211", "bonds_angstrom": {"O210": 0.957}}, {"atom": "H212", "bonds_angstrom": {"O210": 0.966}}, {"atom": "Si112", "bonds_angstrom": {"F209": 1.575, "O195": 1.603, "O199": 1.604, "O151": 1.625}, "bond_angles_degrees": [106.6, 106.7, 108.2, 109.4, 112.3, 113.4]}], "end": [{"atom": "F209", "bonds_angstrom": {"H212": 0.945}}, {"atom": "O210", "bonds_angstrom": {"H211": 0.958, "Si112": 1.645}, "bond_angles_degrees": [119.1]}, {"atom": "H211", "bonds_angstrom": {"O210": 0.958}}, {"atom": "H212", "bonds_angstrom": {"F209": 0.945}}, {"atom": "Si112", "bonds_angstrom": {"O195": 1.603, "O199": 1.614, "O151": 1.624, "O210": 1.645}, "bond_angles_degrees": [106.2, 107.7, 108.4, 109.4, 109.7, 115.3]}]}, "near_atoms_in_HSE06_angstrom": {"start": {"H212": [-2.17, 1.1, -2.53], "O210": [-2.39, 0.18, -2.31], "F209": [-0.12, -0.58, -0.52], "H211": [-1.69, -0.33, -2.71], "Si112": [-0.91, -1.82, 0.05], "O178": [0.07, 2.32, 0.96], "O199": [-1.97, -1.29, 1.13], "O151": [0.2, -2.83, 0.68], "O202": [2.31, 1.12, 1.38], "O162": [-2.3, 2.41, -0.22], "O195": [-1.61, -2.6, -1.16], "Si133": [1.52, 2.5, 1.64], "O143": [2.4, -2.4, -0.65], "Si129": [-2.9, -0.45, 2.16], "Si120": [3.11, -0.09, 2.11], "O161": [2.07, -1.02, 2.94], "Si130": [1.5, -3.56, 0.05], "H111": [-0.66, 2.07, 3.39], "O154": [-2.03, 0.01, 3.44], "H115": [-1.01, 3.07, -2.56], "Si136": [-3.78, 1.92, 0.26], "O114": [-1.46, 2.61, -3.28], "Si1": [-1.21, 1.11, 4.34], "Si121": [-2.35, -3.2, -2.45], "O145": [-2.19, -2.18, -3.68], "O205": [0.32, -2.86, 3.81], "O150": [-4.67, 1.16, -0.84], "Si4": [1.44, -1.73, 4.28], "Si124": [-1.24, 3.04, -4.82], "Si134": [-2.99, -1.8, -5.02], "O192": [-2.33, -0.47, -5.65], "O149": [-5.27, 0.68, -3.34], "O177": [-2.38, 2.25, -5.63]}, "top, those over 0.1 Å from the start": {"H212": [0.0, 0.0, 0.0], "O210": [-0.37, -0.49, -0.97], "F209": [0.07, -0.44, 1.11], "H211": [-0.92, -0.08, -1.65], "O199": [-2.22, -1.34, 1.02], "O151": [0.14, -2.86, 0.57], "O195": [-1.71, -2.61, -1.1], "H115": [-1.09, 2.97, -2.56], "O114": [-1.43, 2.44, -3.29], "O145": [-2.26, -2.06, -3.61], "O149": [-5.19, 0.61, -3.34]}, "end, those over 0.1 Å from the start": {"H212": [0.06, 0.13, 1.02], "O210": [-0.28, -0.54, -0.5], "F209": [0.05, -0.04, 1.95], "H211": [-0.69, -0.05, -1.22], "Si112": [-1.02, -1.89, 0.07], "O178": [0.18, 2.35, 0.84], "O199": [-2.13, -1.43, 1.16], "O195": [-1.74, -2.65, -1.13], "Si129": [-2.98, -0.51, 2.19], "O161": [2.26, -1.07, 3.01], "H111": [-0.75, 2.05, 3.31], "O154": [-2.19, -0.01, 3.5], "H115": [-1.12, 3.0, -2.58], "O114": [-1.48, 2.49, -3.31], "O145": [-2.28, -2.06, -3.63]}}, "other_routes_in_r²SCAN": ["Its top lies 0.02 eV over the given one's.", "Its top lies 0.04 eV over the given one's."], "in_a_second_code_eV": {"about": "r²SCAN single points on the same structures, over the start and uncorrected.", "VASP 6.6.1": {"top": 1.27, "end": 0.63}, "our DFT code": {"top": 1.28, "end": 0.64}}, "run_times": ["r²SCAN relaxation in our DFT code (208 atoms): 37 s on 16 vCPUs (AMD EPYC).", "r²SCAN single point with a search for lower states in our DFT code, 5 runs (208 to 211 atoms): 97 to 196 s each on 16 vCPUs (AMD EPYC, Intel Xeon, Intel Xeon 6975P-C).", "searches for saddles and their ends with a learned potential, and not DFT (211 atoms): 73 s on one shared H100.", "r²SCAN single point in our DFT code, 4 runs (211 atoms): 28 to 52 s each on 16 vCPUs (AMD EPYC, Intel Xeon).", "r²SCAN relaxation of a reaction's end in our DFT code, 9 runs (208 to 211 atoms): 66 to 364 s each on 16 vCPUs (AMD EPYC, Intel Xeon, Intel Xeon 6975P-C).", "r²SCAN elastic band in our DFT code, 3 runs (211 atoms): 967 to 1,606 s each on 16 vCPUs (AMD EPYC, Intel Xeon).", "HSE06 relaxation in our DFT code (208 atoms): 221 s on 16 vCPUs (AMD EPYC).", "HSE06 single point with a search for lower states in our DFT code, 2 runs (208 atoms): 30 to 34 s each on one H100.", "HSE06 relaxation of a reaction's end in our DFT code, 2 runs (211 atoms): 220 to 265 s each on 16 vCPUs (AMD EPYC).", "HSE06 elastic band in our DFT code (211 atoms): 4,108 s on 32 vCPUs (AMD EPYC).", "HSE06 single point with a search for lower states in our DFT code, 3 runs (211 atoms): 455 to 542 s each on 32 vCPUs (AMD EPYC).", "HSE06 relaxation of a reaction's end in our DFT code (208 atoms): 13 s on one H100.", "HISS single point with a search for lower states in our DFT code, 3 runs (211 atoms): 454 to 510 s each on 32 vCPUs (AMD EPYC).", "HISS single point with a search for lower states in our DFT code (208 atoms): 58 s on one H200.", "HISS single point with a search for lower states in our DFT code (208 atoms): 44 s on one H100.", "RPBE single point with a search for lower states in our DFT code, 5 runs (208 to 211 atoms): 51 to 134 s each on 16 vCPUs (AMD EPYC, AMD EPYC 9755, Intel Xeon).", "r²SCAN+rVV10 single point with a search for lower states in our DFT code, 5 runs (208 to 211 atoms): 75 to 218 s each on 16 vCPUs (AMD EPYC, Intel Xeon, Intel Xeon 6975P-C, Intel Xeon Platinum 8488C).", "r²SCAN displacements of hydrogen in our DFT code, 3 runs (211 atoms): 165 to 388 s each on 16 vCPUs (Intel Xeon)."]}